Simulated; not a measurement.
{"formula": "TiVMn", "space_group": "Imma", "property": "plasma frequency and Fermi velocity", "method": {"name": "r²SCAN", "program": "The DFT code and BoltzTraP2 26.3.1", "known_error": "In our tests on 28 metals, its plasma frequencies missed the measured ones by 13% in the median and were mostly too high, most of all in the magnets Fe and FeSn, at 1.7 and 2.6 times the measured."}, "notes": ["BoltzTraP2 interpolated the bands from 343 irreducible k-points. The sums over the Fermi surface are at 300 K, without spin–orbit coupling. The plasma frequency is Drude's, unscreened. All electrons are taken to have one mean free path λ, which isn't calculated. Correlations that make electrons heavier are left out.", "These are the figures of the magnetic order that is given, and can change much with that order.", "The remaining notes are on the crystal's structure and ground state.", "r²SCAN can give a metal moments that are too large, or that the real one lacks, and can choose the wrong order."], "structure": {"cell": {"a": 5.109, "b": 4.936, "c": 6.844}, "sites": [["Ti", "4e", 0, 0.25, 0.6224], ["V", "4a", 0, 0, 0], ["Mn", "4c", 0.25, 0.25, 0.25]], "relaxed_in": "r²SCAN", "starting_structure": "a calculated one from the Alexandria database"}, "values": {"plasma_frequency_eV": 2.78, "rms_fermi_velocity_1e5_m_per_s": 3.21, "resistivity_times_mean_free_path_1e-16_ohm_m2": 23.5, "lowest_plasma_frequency_eV": 2.38, "highest_plasma_frequency_eV": 2.99, "resistivity_times_mean_free_path_along_best_axis_1e-16_ohm_m2": 20.3, "resistivity_times_mean_free_path_along_worst_axis_1e-16_ohm_m2": 33.4, "spin_polarisation_of_current_percent": -4}, "ground_state": {"method": "r²SCAN", "program": "dft", "energy_above_hull_meV_per_atom": 12, "magnetic_order": "ferrimagnetic"}, "notes_on_the_results": {"notes": ["The plasma frequency is 2.99 eV along b, 2.93 along a and 2.38 along c, with a root mean square of 2.78.", "The resistivity times λ is 20.3 × 10⁻¹⁶ Ω m² along a, 20.5 along b and 33.4 along c, with a harmonic mean of 23.5.", "The mean plasma frequency is 1.92 eV for the majority spin and 2.01 eV for the minority spin, which add in squares. In these sums the two spins have 0.31 and 0.10 states per eV and atom, with root-mean-square velocities of 2.57 and 4.62 × 10⁵ m/s. With one relaxation time, the current's spin polarisation is 4%, in favour of the minority spin."]}, "run_times": {"this_property": ["r²SCAN single point with band energies, 3 runs (6 atoms, 10×10×10 k-mesh, spin-polarised): from 14 s (bands at 171 k-points) to 18 s (bands at 343 k-points) on 16 vCPUs (AMD EPYC), summing to 47 s.", "BoltzTraP2, band interpolation and Boltzmann transport, 2 runs (6 atoms, 13 bands): 6 s (171 irreducible k-points) and 7 s (343 irreducible k-points) on 4 vCPUs (Intel Xeon).", "Together these used 13 vCPU-minutes."]}}